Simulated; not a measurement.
{"material": "amorphous SiO₂/largely crystalline HfO₂ with an oxide layer of 75% Ga and 25% C", "family": "dipole layers between amorphous silica and largely crystalline hafnia", "design": {"dopant": "C", "codopant": "Ga", "share": 75}, "added_cations_1e14_per_cm2": {"C": 1.81, "Ga": 5.44}, "method": "Learned potentials made this structure. NEP89 quenched the two films, and PET-MAD relaxed them, and then, with every mass set to 25 u, melted the middle of the stack at 5000 K, held it at 3200 K for 4.5 ps, cooled it to 1400 K in 9 ps and then to 100 K, and relaxed it. r²SCAN at 500 eV (PAW, Γ point, dipole correction) then relaxed it for up to 12 steps, towards 0.12 eV/Å. Atoms tagged 0 stayed where the potentials put them, and those tagged 2 moved as one body. The undoped stacks' and crystalline oxides' values were calculated beforehand in the DFT code, with the same PAW files. A threshold shift is the vacuum step of a blank, which is the same stack with a layer of HfO₂, less this stack's. In trials with C alone, no chain of bonds joined the silica to the hafnia in 12 of 16 cells. The shift of such a cell is that of two separate faces with the oxide between them, and not of a bonded gate stack. About half of the carbon was free CO₂.", "check_against_measurements": "This method missed its check: for six elements, differences between mean shifts were 0.32 V off, where 0.25 was allowed and predicting no change gives 0.44. That supports a large change's direction, and not its size. The other quantities are unchecked. No measured shift was compared for C. No measured shift was compared for Ga.", "limits": "There is no silicon channel, gate metal or fixed charge, and the layer was put at the interface by hand. The potentials have no explicit long-range electrostatics. PET-MAD's energies favour large dipoles more than r²SCAN's do, so it probably exaggerates differences between layers. The slab's free faces can set its gap. The melt's height is fixed by an assumed volume for each oxide, which the added thickness mostly repeats.", "note": "This is one small glass. Its step scatters from glass to glass by 0.6 to 1.2 V, depending on the layer, so only the mean of many is a prediction. A state's shares are as the DFT code divides it among the atoms, and another division would give other shares.", "zero_of_the_shifts": "The blank only adds HfO₂ to HfO₂, which should shift nothing, yet its vacuum step lies 0.26 ± 0.05 V from that of the stack with no layer, for an unknown cause. So the zero of these shifts is unsure by about that much, and those from the blank were mostly more negative than the measured ones.", "threshold_shift_of_all_cells_V": {"mean": 0.051, "standard_error": 0.082, "cells": 126, "mean_from_the_stack_with_no_layer": 0.314}, "r2SCAN": {"vacuum_step_hafnia_less_silica_eV": -0.639, "slab_gap_eV": 3.386, "highest_filled_state_shares": {"O": 0.96, "Si": 0.0, "Hf": 0.04, "Ga": 0.0, "C": 0.0}, "lowest_empty_state_shares": {"O": 0.5, "Si": 0.03, "Hf": 0.21, "Ga": 0.24, "C": 0.03}, "threshold_shift_V": -0.98, "largest_force_left_eV_per_angstrom": 0.108, "dopants": {"C": {"effective_coordination_number": 2.99, "oxygen_bond_angstrom": 1.278, "share_of_its_oxygens_on_Si": 0.17, "share_of_its_oxygens_on_Hf": 0.67}, "Ga": {"effective_coordination_number": 4.05, "oxygen_bond_angstrom": 1.863, "share_of_its_oxygens_on_Si": 0.3, "share_of_its_oxygens_on_Hf": 0.65}}, "Si_O_Si_bridges": 42, "oxygens_on_one_Si": 12, "O_O_bonds": 0}, "structure_from_the_learned_potentials": {"cell_angstrom": [10.5, 10.5, 29.0], "elements": "O O O O O O Si Si O Si Si O Si Si O O O Si O O O O O Si O Si O O O O O O Si O O Si Si Si O Si O O O O Si O O O Si O O Si Si Si O Si O O O Si O Si O O O Si O O O Si O O O Hf O Hf O O Hf O O O O O Hf Hf O O O O O O Hf O Hf O O O O Hf O O O O O O Hf Hf Hf Hf O O Hf O O O Hf Hf O O O Hf O O O Hf Hf Hf O Hf O O O Hf Hf O O Hf O O O O O Hf O O Ga Ga O O C Ga Ga Ga O O O O O O O C O O Ga", "tags": "010010110101110000001111100001100101110110010101000011100010001111111111211221122212122212112112111122211112121122222122212122222121121112112111111111111111111111111", "positions_angstrom": [[6.141, 8.973, 7.325], [9.769, 5.388, 10.929], [9.391, 1.949, 9.085], [10.166, 5.298, 6.279], [1.052, 7.791, 9.87], [6.963, 2.756, 8.437], [8.34, 3.188, 9.208], [1.108, 10.268, 13.174], [1.742, 6.793, 5.507], [4.592, 8.655, 10.4], [8.683, 5.002, 6.885], [8.85, 0.59, 11.157], [8.258, 5.711, 11.476], [0.943, 1.679, 17.698], [5.403, 3.307, 6.48], [3.148, 7.397, 7.684], [1.824, 9.548, 8.008], [3.17, 6.574, 6.279], [3.683, 3.306, 8.457], [4.172, 9.455, 9.074], [5.594, 9.713, 11.054], [8.684, 2.244, 13.335], [8.127, 7.365, 11.561], [3.216, 3.834, 9.987], [5.364, 7.298, 10.048], [0.199, 6.823, 6.029], [8.494, 9.266, 6.601], [4.538, 7.1, 5.551], [6.724, 8.22, 5.03], [3.034, 2.688, 11.144], [0.93, 3.805, 12.283], [7.877, 6.436, 6.664], [0.592, 8.653, 8.595], [1.766, 4.627, 9.958], [10.077, 9.801, 9.078], [9.041, 0.424, 9.54], [1.73, 7.866, 11.333], [5.935, 0.013, 12.4], [7.638, 0.006, 8.839], [7.262, 8.071, 12.723], [4.636, 0.033, 13.324], [3.407, 5.007, 6.531], [8.854, 4.558, 8.458], [1.494, 6.384, 11.952], [5.357, 8.448, 5.968], [5.775, 7.514, 12.843], [4.016, 9.436, 6.31], [2.701, 2.809, 13.943], [8.147, 7.855, 5.819], [7.968, 3.675, 6.2], [6.979, 1.038, 6.492], [7.304, 10.127, 7.313], [2.061, 2.627, 12.462], [5.544, 5.717, 9.918], [6.51, 1.491, 12.078], [4.506, 4.257, 7.446], [0.11, 7.644, 7.431], [5.345, 5.358, 8.36], [7.239, 9.668, 12.989], [3.329, 9.028, 7.758], [9.567, 7.525, 5.051], [6.842, 2.643, 6.828], [8.137, 3.13, 10.839], [8.208, 7.547, 13.997], [3.287, 8.274, 11.284], [8.073, 1.854, 11.853], [4.36, 4.835, 10.607], [10.267, 10.333, 14.099], [7.03, 5.352, 10.45], [0.832, 5.064, 11.243], [0.979, 9.006, 12.198], [1.341, 1.166, 12.409], [10.406, 3.579, 23.968], [4.243, 10.247, 15.237], [7.15, 3.546, 15.939], [10.404, 10.269, 22.443], [5.155, 9.151, 22.156], [6.936, 0.099, 20.395], [5.77, 1.975, 16.957], [5.154, 6.429, 21.957], [5.155, 3.899, 22.147], [6.902, 3.58, 23.966], [3.402, 5.38, 20.186], [8.654, 9.154, 22.15], [5.256, 6.21, 19.72], [6.904, 5.018, 22.437], [10.407, 6.385, 23.908], [10.402, 1.136, 23.92], [1.696, 3.062, 17.372], [1.653, 9.149, 22.151], [6.108, 5.86, 17.995], [6.098, 0.764, 15.463], [1.654, 7.677, 23.54], [3.852, 10.169, 20.126], [1.597, 6.204, 19.819], [8.655, 3.904, 22.154], [3.828, 1.476, 16.289], [2.969, 9.382, 16.721], [4.247, 7.883, 18.986], [2.935, 3.313, 15.859], [5.162, 1.178, 21.959], [8.654, 6.432, 21.954], [3.401, 8.825, 23.97], [4.673, 3.717, 16.826], [1.228, 6.987, 15.374], [7.324, 2.305, 18.374], [5.637, 9.344, 19.601], [1.654, 2.43, 23.545], [7.318, 9.877, 16.498], [5.154, 7.678, 23.543], [5.935, 5.727, 14.886], [9.413, 7.465, 18.716], [10.406, 5.016, 22.437], [3.405, 6.383, 23.912], [1.659, 6.426, 21.954], [10.403, 8.826, 23.967], [3.404, 10.263, 22.442], [8.55, 1.007, 19.735], [6.904, 6.386, 23.911], [6.905, 8.827, 23.969], [8.655, 1.184, 21.959], [8.461, 6.127, 19.834], [1.656, 3.897, 22.15], [2.248, 10.012, 14.341], [3.406, 3.577, 23.967], [3.405, 5.015, 22.437], [8.654, 7.682, 23.539], [5.156, 2.432, 23.541], [3.407, 1.135, 23.911], [8.76, 3.268, 17.27], [1.65, 1.177, 21.962], [5.81, 10.416, 17.846], [6.773, 7.67, 19.925], [6.905, 10.27, 22.444], [10.31, 6.67, 17.032], [10.085, 10.325, 20.238], [6.876, 5.023, 20.336], [8.655, 2.431, 23.546], [0.697, 1.031, 16.194], [5.629, 8.757, 15.541], [6.909, 1.137, 23.919], [10.0, 2.083, 18.418], [9.028, 6.059, 15.393], [2.72, 9.354, 18.731], [10.339, 5.348, 20.326], [8.998, 5.081, 17.964], [5.96, 5.018, 16.471], [1.277, 9.745, 15.92], [9.716, 3.287, 15.417], [8.457, 0.957, 16.132], [2.398, 6.534, 15.138], [5.131, 7.254, 14.521], [8.344, 3.916, 14.271], [9.677, 1.4, 14.863], [1.306, 5.869, 17.896], [8.303, 7.982, 16.162], [1.626, 0.526, 18.55], [1.345, 8.184, 19.522], [2.716, 5.324, 15.412], [8.041, 5.028, 12.924], [0.266, 8.751, 17.065], [8.456, 7.184, 15.167], [8.426, 10.016, 18.281], [3.26, 7.331, 14.601], [10.088, 9.163, 18.818]]}, "structure_after_r2SCAN": {"cell_angstrom": [10.5, 10.5, 29.0], "elements": "O O O O O O Si Si O Si Si O Si Si O O O Si O O O O O Si O Si O O O O O O Si O O Si Si Si O Si O O O O Si O O O Si O O Si Si Si O Si O O O Si O Si O O O Si O O O Si O O O Hf O Hf O O Hf O O O O O Hf Hf O O O O O O Hf O Hf O O O O Hf O O O O O O Hf Hf Hf Hf O O Hf O O O Hf Hf O O O Hf O O O Hf Hf Hf O Hf O O O Hf Hf O O Hf O O O O O Hf O O Ga Ga O O C Ga Ga Ga O O O O O O O C O O Ga", "tags": "010010110101110000001111100001100101110110010101000011100010001111111111211221122212122212112112111122211112121122222122212122222121121112112111111111111111111111111", "positions_angstrom": [[6.141, 8.973, 7.325], [9.779, 5.367, 10.928], [9.391, 1.949, 9.085], [10.166, 5.298, 6.279], [1.045, 7.8, 9.879], [6.963, 2.756, 8.437], [8.34, 3.186, 9.209], [1.121, 10.253, 13.195], [1.742, 6.793, 5.507], [4.583, 8.655, 10.405], [8.683, 5.002, 6.885], [8.854, 0.6, 11.157], [8.276, 5.714, 11.488], [0.988, 1.718, 17.706], [5.403, 3.307, 6.48], [3.148, 7.397, 7.684], [1.824, 9.548, 8.008], [3.17, 6.574, 6.279], [3.683, 3.306, 8.457], [4.172, 9.455, 9.074], [5.578, 9.716, 11.062], [8.678, 2.264, 13.338], [8.177, 7.366, 11.601], [3.227, 3.828, 9.985], [5.353, 7.298, 10.051], [0.199, 6.823, 6.029], [8.494, 9.266, 6.601], [4.538, 7.1, 5.551], [6.724, 8.22, 5.03], [3.057, 2.675, 11.129], [0.936, 3.761, 12.254], [7.877, 6.436, 6.664], [0.592, 8.653, 8.595], [1.777, 4.62, 9.95], [10.077, 9.801, 9.078], [9.042, 0.425, 9.544], [1.723, 7.852, 11.346], [5.95, 0.003, 12.404], [7.638, 0.006, 8.839], [7.306, 8.066, 12.762], [4.672, 0.026, 13.355], [3.407, 5.007, 6.531], [8.854, 4.558, 8.458], [1.504, 6.357, 11.945], [5.357, 8.448, 5.968], [5.814, 7.516, 12.862], [4.016, 9.436, 6.31], [2.716, 2.789, 13.917], [8.147, 7.855, 5.819], [7.968, 3.675, 6.2], [6.979, 1.038, 6.492], [7.304, 10.127, 7.313], [2.08, 2.592, 12.439], [5.549, 5.719, 9.923], [6.514, 1.485, 12.082], [4.506, 4.257, 7.446], [0.11, 7.644, 7.431], [5.345, 5.358, 8.36], [7.265, 9.671, 12.97], [3.329, 9.028, 7.758], [9.567, 7.525, 5.051], [6.842, 2.643, 6.828], [8.125, 3.132, 10.836], [8.244, 7.603, 14.062], [3.275, 8.275, 11.282], [8.073, 1.86, 11.858], [4.369, 4.829, 10.607], [10.266, 10.38, 14.074], [7.037, 5.376, 10.465], [0.841, 5.039, 11.237], [0.981, 8.964, 12.251], [1.402, 1.116, 12.377], [10.519, 3.697, 24.028], [4.288, 10.222, 15.265], [7.192, 3.552, 15.944], [10.517, 10.388, 22.502], [5.268, 9.269, 22.215], [7.045, 0.161, 20.448], [5.807, 1.968, 16.989], [5.267, 6.547, 22.016], [5.268, 4.018, 22.206], [7.016, 3.698, 24.025], [3.496, 5.45, 20.263], [8.767, 9.273, 22.21], [5.337, 6.266, 19.769], [7.018, 5.136, 22.496], [10.52, 6.504, 23.968], [10.515, 1.254, 23.979], [1.758, 3.09, 17.382], [1.767, 9.268, 22.211], [6.02, 5.829, 18.014], [6.134, 0.733, 15.53], [1.767, 7.795, 23.599], [3.916, 10.266, 20.196], [1.706, 6.291, 19.876], [8.768, 4.022, 22.213], [3.861, 1.459, 16.293], [3.026, 9.398, 16.775], [4.296, 7.955, 19.099], [2.966, 3.275, 15.838], [5.275, 1.296, 22.018], [8.768, 6.55, 22.013], [3.515, 8.944, 24.03], [4.708, 3.696, 16.766], [1.265, 6.958, 15.407], [7.379, 2.346, 18.386], [5.706, 9.413, 19.719], [1.768, 2.548, 23.604], [7.386, 9.872, 16.58], [5.267, 7.797, 23.602], [6.027, 5.749, 14.898], [9.5, 7.53, 18.771], [10.52, 5.134, 22.496], [3.518, 6.501, 23.971], [1.772, 6.545, 22.013], [10.516, 8.945, 24.026], [3.518, 10.382, 22.501], [8.637, 1.07, 19.774], [7.017, 6.504, 23.97], [7.018, 8.946, 24.028], [8.769, 1.302, 22.018], [8.577, 6.21, 19.912], [1.77, 4.015, 22.209], [2.257, 10.005, 14.374], [3.519, 3.695, 24.026], [3.519, 5.134, 22.496], [8.767, 7.8, 23.598], [5.269, 2.55, 23.6], [3.52, 1.253, 23.971], [8.79, 3.325, 17.291], [1.764, 1.295, 22.021], [5.877, 10.437, 17.929], [6.855, 7.733, 19.934], [7.018, 10.388, 22.503], [10.357, 6.694, 17.077], [10.164, 10.4, 20.281], [6.986, 5.118, 20.383], [8.768, 2.55, 23.605], [0.748, 1.06, 16.203], [5.657, 8.738, 15.583], [7.022, 1.255, 23.978], [10.047, 2.135, 18.411], [9.08, 6.061, 15.4], [2.81, 9.421, 18.802], [10.456, 5.437, 20.389], [9.05, 5.134, 18.009], [5.977, 5.012, 16.469], [1.348, 9.771, 15.985], [9.737, 3.293, 15.433], [8.496, 0.938, 16.144], [2.43, 6.506, 15.161], [5.169, 7.249, 14.538], [8.356, 3.928, 14.287], [9.697, 1.418, 14.874], [1.366, 5.947, 17.964], [8.323, 7.944, 16.243], [1.661, 0.556, 18.556], [1.419, 8.272, 19.572], [2.744, 5.291, 15.425], [8.067, 5.04, 12.938], [0.299, 8.779, 17.082], [8.495, 7.184, 15.218], [8.511, 10.068, 18.329], [3.297, 7.302, 14.625], [10.188, 9.23, 18.856]]}, "run_times": ["melt and quench of 2 cells with the learned potential PET-MAD, 64 runs (165 atoms): 2,053 to 5,381 s each on 4 vCPUs (AMD EPYC, Intel Xeon).", "r²SCAN relaxation, 126 runs (165 atoms): 139 to 1,157 s each on 16 vCPUs (AMD EPYC, Intel Xeon).", "HSE06 single point, 4 runs (165 atoms): 400 to 751 s each on 16 vCPUs (AMD EPYC, Intel Xeon)."]}